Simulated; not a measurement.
{"formula": "Ba2InAlO5", "space_group": "P6_3/mmc", "property": "infrared spectrum", "method": {"name": "r²SCAN, from the harmonic vibrations at Γ and the Born charges", "program": "dft", "known_error": "In our tests of r²SCAN on 200 measured infrared and Raman lines of 41 crystals, half of the frequencies were within 1.6% and nine in ten within 7%, soft ones worst, but no intensity was compared with a measurement."}, "notes": ["Only a few kinds of bond are examined in naming a mode's motion, so it may also stretch others.", "The lines are at their harmonic, transverse frequencies, and a negative one is imaginary. Stability away from Γ wasn't calculated. Intensities are areas, averaged over directions and for a mole of the formula as it's written. A relative one has the largest as 100, and is null where symmetry forbids the line. Brackets give the direction of the field that is absorbed. Only the main shares of the kinetic energy are given.", "The remaining notes are on the crystal's structure and ground state.", "A real form can lie above another if it is made at high pressure or temperature. DFT can also misrank two forms, as r²SCAN puts rutile above anatase, and hcp Co above bcc.", "The gap of an oxide of Zn, Cd, In or tetravalent Sn in r²SCAN is often half the real one."], "caution": "Some of these results are doubtful; see the notes after them.", "structure": {"cell": {"a": 5.86, "c": 19.765}, "sites": [["Ba", "2a", 0, 0, 0], ["Ba", "2c", "1/3", "2/3", 0.25], ["Ba", "4f", "1/3", "2/3", 0.6057], ["In", "4f", "1/3", "2/3", 0.0667], ["Al", "4e", 0, 0, 0.1631], ["O", "2b", 0, 0, 0.25], ["O", "6g", 0.5, 0, 0], ["O", "12k", 0.1633, 0.3266, 0.1338]], "relaxed_in": "r²SCAN", "starting_structure": "a measured one from the Crystallography Open Database"}, "values": {"infrared_active_lines": 20, "strongest_line_cm-1": null, "as_calculated_for_the_unstable_structure": {"strongest_line_cm-1": 745, "its_intensity_km_per_mol": 1485, "total_intensity_km_per_mol": 5837, "highest_polar_longitudinal_frequency_cm-1": 1034, "lines": [{"frequency_cm-1": -96, "symmetry": "E1u (⊥ c)", "relative_intensity": 0, "raman_active": false, "kinetic_energy": "O 89%", "motion": "bends Al₂O₇ groups"}, {"frequency_cm-1": -65, "symmetry": "B1u", "relative_intensity": null, "raman_active": false, "kinetic_energy": "O 100%"}, {"frequency_cm-1": -64, "symmetry": "A1u", "relative_intensity": null, "raman_active": false, "kinetic_energy": "O 100%"}, {"frequency_cm-1": -58, "symmetry": "E2g", "relative_intensity": null, "raman_active": true, "kinetic_energy": "O 68%, Ba 31%", "motion": "bends Al₂O₇ groups"}, {"frequency_cm-1": 31, "symmetry": "E2u", "relative_intensity": null, "raman_active": false, "kinetic_energy": "Ba 44%, In 26%, O 24%"}, {"frequency_cm-1": 64, "symmetry": "E2u", "relative_intensity": null, "raman_active": false, "kinetic_energy": "O 55%, Ba 39%"}, {"frequency_cm-1": 70, "symmetry": "E2g", "relative_intensity": null, "raman_active": true, "kinetic_energy": "Ba 60%, O 25%"}, {"frequency_cm-1": 73, "symmetry": "E1g", "relative_intensity": null, "raman_active": true, "kinetic_energy": "Ba 46%, O 32%"}, {"frequency_cm-1": 76, "symmetry": "A2g", "relative_intensity": null, "raman_active": false, "kinetic_energy": "O 100%", "motion": "turns Al₂O₇ groups"}, {"frequency_cm-1": 76, "symmetry": "E1u (⊥ c)", "relative_intensity": 0, "raman_active": false, "kinetic_energy": "Ba 87%"}, {"frequency_cm-1": 78, "symmetry": "B2g", "relative_intensity": null, "raman_active": false, "kinetic_energy": "O 100%", "motion": "bends Al₂O₇ groups"}, {"frequency_cm-1": 82, "symmetry": "B2u", "relative_intensity": null, "raman_active": false, "kinetic_energy": "Ba 75%, In 15%"}, {"frequency_cm-1": 88, "symmetry": "E1u (⊥ c)", "relative_intensity": 20, "raman_active": false, "kinetic_energy": "Ba 77%"}, {"frequency_cm-1": 89, "symmetry": "E2g", "relative_intensity": null, "raman_active": true, "kinetic_energy": "Ba 72%, O 22%"}, {"frequency_cm-1": 95, "symmetry": "A2u (∥ c)", "relative_intensity": 13, "raman_active": false, "kinetic_energy": "Ba 87%"}, {"frequency_cm-1": 97, "symmetry": "E2u", "relative_intensity": null, "raman_active": false, "kinetic_energy": "Ba 81%, O 18%"}, {"frequency_cm-1": 99, "symmetry": "A2u (∥ c)", "relative_intensity": 0, "raman_active": false, "kinetic_energy": "Ba 94%"}, {"frequency_cm-1": 105, "symmetry": "B1g", "relative_intensity": null, "raman_active": false, "kinetic_energy": "Ba 84%"}, {"frequency_cm-1": 105, "symmetry": "B2u", "relative_intensity": null, "raman_active": false, "kinetic_energy": "Ba 96%"}, {"frequency_cm-1": 106, "symmetry": "E1g", "relative_intensity": null, "raman_active": true, "kinetic_energy": "Ba 48%, O 46%"}, {"frequency_cm-1": 111, "symmetry": "E1u (⊥ c)", "relative_intensity": 24, "raman_active": false, "kinetic_energy": "Ba 60%, O 26%"}, {"frequency_cm-1": 115, "symmetry": "B1g", "relative_intensity": null, "raman_active": false, "kinetic_energy": "Ba 94%"}, {"frequency_cm-1": 116, "symmetry": "B1u", "relative_intensity": null, "raman_active": false, "kinetic_energy": "O 100%"}, {"frequency_cm-1": 116, "symmetry": "A1u", "relative_intensity": null, "raman_active": false, "kinetic_energy": "O 100%", "motion": "bends Al₂O₇ groups"}, {"frequency_cm-1": 117, "symmetry": "A1g", "relative_intensity": null, "raman_active": true, "kinetic_energy": "Ba 92%"}, {"frequency_cm-1": 122, "symmetry": "E2g", "relative_intensity": null, "raman_active": true, "kinetic_energy": "O 51%, Ba 31%", "motion": "shifts Al₂O₇ groups"}, {"frequency_cm-1": 133, "symmetry": "E2u", "relative_intensity": null, "raman_active": false, "kinetic_energy": "In 36%, O 33%, Ba 32%"}, {"frequency_cm-1": 136, "symmetry": "A2u (∥ c)", "relative_intensity": 6, "raman_active": false, "kinetic_energy": "Ba 55%, In 28%"}, {"frequency_cm-1": 156, "symmetry": "E1u (⊥ c)", "relative_intensity": 0, "raman_active": false, "kinetic_energy": "O 63%, In 25%"}, {"frequency_cm-1": 157, "symmetry": "B2u", "relative_intensity": null, "raman_active": false, "kinetic_energy": "In 69%, Ba 25%"}, {"frequency_cm-1": 187, "symmetry": "B1g", "relative_intensity": null, "raman_active": false, "kinetic_energy": "In 48%, O 19%, Ba 16%"}, {"frequency_cm-1": 207, "symmetry": "E1g", "relative_intensity": null, "raman_active": true, "kinetic_energy": "In 75%, O 19%"}, {"frequency_cm-1": 207, "symmetry": "A1g", "relative_intensity": null, "raman_active": true, "kinetic_energy": "In 82%"}, {"frequency_cm-1": 215, "symmetry": "E2g", "relative_intensity": null, "raman_active": true, "kinetic_energy": "In 77%, O 18%"}, {"frequency_cm-1": 221, "symmetry": "E2u", "relative_intensity": null, "raman_active": false, "kinetic_energy": "O 68%, In 30%"}, {"frequency_cm-1": 222, "symmetry": "E1u (⊥ c)", "relative_intensity": 86, "raman_active": false, "kinetic_energy": "O 67%, In 30%"}, {"frequency_cm-1": 234, "symmetry": "A2u (∥ c)", "relative_intensity": 19, "raman_active": false, "kinetic_energy": "O 42%, In 38%, Al 16%", "motion": "shifts Al₂O₇ groups"}, {"frequency_cm-1": 267, "symmetry": "E2u", "relative_intensity": null, "raman_active": false, "kinetic_energy": "O 96%"}, {"frequency_cm-1": 271, "symmetry": "E1u (⊥ c)", "relative_intensity": 2, "raman_active": false, "kinetic_energy": "O 98%"}, {"frequency_cm-1": 284, "symmetry": "E1g", "relative_intensity": null, "raman_active": true, "kinetic_energy": "O 89%", "motion": "bends Al₂O₇ groups"}, {"frequency_cm-1": 284, "symmetry": "B1g", "relative_intensity": null, "raman_active": false, "kinetic_energy": "Al 36%, In 36%, O 23%"}, {"frequency_cm-1": 295, "symmetry": "E2g", "relative_intensity": null, "raman_active": true, "kinetic_energy": "O 96%", "motion": "bends Al₂O₇ groups"}, {"frequency_cm-1": 302, "symmetry": "E2u", "relative_intensity": null, "raman_active": false, "kinetic_energy": "O 96%"}, {"frequency_cm-1": 309, "symmetry": "E1u (⊥ c)", "relative_intensity": 0, "raman_active": false, "kinetic_energy": "O 99%"}, {"frequency_cm-1": 361, "symmetry": "B2u", "relative_intensity": null, "raman_active": false, "kinetic_energy": "O 89%", "motion": "bends Al₂O₇ groups"}, {"frequency_cm-1": 369, "symmetry": "A2u (∥ c)", "relative_intensity": 37, "raman_active": false, "kinetic_energy": "O 59%, Al 39%", "motion": "bends Al₂O₇ groups"}, {"frequency_cm-1": 376, "symmetry": "A1g", "relative_intensity": null, "raman_active": true, "kinetic_energy": "O 80%", "motion": "bends Al₂O₇ groups"}, {"frequency_cm-1": 399, "symmetry": "E2u", "relative_intensity": null, "raman_active": false, "kinetic_energy": "O 53%, Al 46%", "motion": "bends Al₂O₇ groups"}, {"frequency_cm-1": 403, "symmetry": "E1g", "relative_intensity": null, "raman_active": true, "kinetic_energy": "Al 49%, O 48%", "motion": "bends Al₂O₇ groups"}, {"frequency_cm-1": 422, "symmetry": "E1u (⊥ c)", "relative_intensity": 17, "raman_active": false, "kinetic_energy": "O 59%, Al 39%", "motion": "bends Al₂O₇ groups"}, {"frequency_cm-1": 424, "symmetry": "A2u (∥ c)", "relative_intensity": 2, "raman_active": false, "kinetic_energy": "O 90%"}, {"frequency_cm-1": 426, "symmetry": "E2g", "relative_intensity": null, "raman_active": true, "kinetic_energy": "O 55%, Al 43%", "motion": "bends Al₂O₇ groups"}, {"frequency_cm-1": 436, "symmetry": "B1g", "relative_intensity": null, "raman_active": false, "kinetic_energy": "O 80%, Al 18%", "motion": "bends Al₂O₇ groups"}, {"frequency_cm-1": 449, "symmetry": "B2u", "relative_intensity": null, "raman_active": false, "kinetic_energy": "O 91%"}, {"frequency_cm-1": 500, "symmetry": "E2u", "relative_intensity": null, "raman_active": false, "kinetic_energy": "O 93%", "motion": "stretches In–O"}, {"frequency_cm-1": 501, "symmetry": "E1u (⊥ c)", "relative_intensity": 12, "raman_active": false, "kinetic_energy": "O 93%", "motion": "stretches In–O"}, {"frequency_cm-1": 567, "symmetry": "B2u", "relative_intensity": null, "raman_active": false, "kinetic_energy": "Al 68%, O 31%", "motion": "stretches Al–O symmetrically"}, {"frequency_cm-1": 572, "symmetry": "A1g", "relative_intensity": null, "raman_active": true, "kinetic_energy": "Al 70%, O 30%", "motion": "stretches Al–O symmetrically"}, {"frequency_cm-1": 648, "symmetry": "A2u (∥ c)", "relative_intensity": 14, "raman_active": false, "kinetic_energy": "O 96%", "motion": "stretches In–O"}, {"frequency_cm-1": 667, "symmetry": "B2u", "relative_intensity": null, "raman_active": false, "kinetic_energy": "O 94%", "motion": "stretches In–O"}, {"frequency_cm-1": 744, "symmetry": "E2u", "relative_intensity": null, "raman_active": false, "kinetic_energy": "O 65%, Al 35%", "motion": "stretches Al–O antisymmetrically"}, {"frequency_cm-1": 745, "symmetry": "E1u (⊥ c)", "relative_intensity": 100, "raman_active": false, "kinetic_energy": "O 65%, Al 35%", "motion": "stretches Al–O antisymmetrically"}, {"frequency_cm-1": 745, "symmetry": "E1g", "relative_intensity": null, "raman_active": true, "kinetic_energy": "O 64%, Al 36%", "motion": "stretches Al–O antisymmetrically"}, {"frequency_cm-1": 745, "symmetry": "E2g", "relative_intensity": null, "raman_active": true, "kinetic_energy": "O 65%, Al 35%", "motion": "stretches Al–O antisymmetrically"}, {"frequency_cm-1": 774, "symmetry": "A2u (∥ c)", "relative_intensity": 10, "raman_active": false, "kinetic_energy": "O 94%", "motion": "stretches Al–O symmetrically"}, {"frequency_cm-1": 788, "symmetry": "B1g", "relative_intensity": null, "raman_active": false, "kinetic_energy": "O 94%", "motion": "stretches Al–O symmetrically"}, {"frequency_cm-1": 816, "symmetry": "B2u", "relative_intensity": null, "raman_active": false, "kinetic_energy": "O 79%, Al 21%", "motion": "stretches Al–O symmetrically"}, {"frequency_cm-1": 817, "symmetry": "A1g", "relative_intensity": null, "raman_active": true, "kinetic_energy": "O 79%, Al 20%", "motion": "stretches Al–O symmetrically"}, {"frequency_cm-1": 1008, "symmetry": "A2u (∥ c)", "relative_intensity": 30, "raman_active": false, "kinetic_energy": "O 80%, Al 20%", "motion": "stretches Al–O antisymmetrically"}, {"frequency_cm-1": 1034, "symmetry": "B1g", "relative_intensity": null, "raman_active": false, "kinetic_energy": "O 77%, Al 22%", "motion": "stretches Al–O antisymmetrically"}]}}, "ground_state": {"method": "r²SCAN", "program": "dft", "energy_above_hull_meV_per_atom": 18, "magnetic_order": "none"}, "notes_on_the_results": {"notes": ["By symmetry, the optical modes are 5A1g + 6E1g + 8E2g, seen in Raman spectra alone; 9A2u + 11E1u, seen in infrared spectra alone; and 2A1u + A2g + 7B1g + 2B1u + B2g + 8B2u + 10E2u, seen in neither.", "The second strongest line, at 222 cm⁻¹, is 86% as strong as the strongest, so a small error could make them change places. No line or strength counts as a value, since the structure is unstable.", "The Born charges, as means over directions and each element's atoms, are 2.64 for Ba, 3.15 for In, 2.52 for Al and −2.19 for O. A line's dipole needn't follow from the mean Born charges, since their principal values run from 2.05 to 4.15 for Ba and from −3.31 to −1.47 for O.", "An imaginary frequency means that in r²SCAN the crystal would distort along that vibration. Moving the atoms along the vibration at 96i cm⁻¹ would lower the space group to Ama2 or Amm2, or further, depending on how its components are combined.", "The remaining notes are on the crystal's structure and ground state.", "The crystal lies 18 meV per atom above another structure of this formula, one built by analogy with a form of Ba₂InGaO₅, in space group Imma."]}, "run_times": {"this_property": ["r²SCAN DFPT Γ-point phonons, permittivity and Born charges with their ground state (36 atoms, 50 k-points, further k-points of its own for the field's response): 2.9 min on 16 vCPUs (AMD EPYC)."]}}